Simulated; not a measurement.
{"formula": "Rb3Li2PuF9", "space_group": "P-3m1", "property": "effective masses", "method": {"name": "r²SCAN without spin–orbit coupling or phonons, as the bare bands' conductivity masses, averaged over each edge's carriers at 300 K", "program": "The DFT code and BoltzTraP2 26.3.1"}, "notes": ["A carrier's mass is the harmonic mean over directions.", "The distance to the next band is the least at one k-point, among the states within 0.1 eV of the edge.", "A density-of-states mass is that of one band with both spins which would hold as many carriers.", "The moments are held in their order, which a real crystal may have lost at 300 K. Another order, even of nearly the same energy, can halve or double a heavy mass.", "Values are capped at 50 mₑ. A heavier mass is only rough, and the interpolation's noise can make it far too light.", "In reality an actinide's 5f bands are much changed by spin–orbit coupling and by correlation, which are left out, so the figures for any edge that is made of them are only a rough guide.", "The remaining notes are on the crystal's structure and ground state.", "A partly filled 5f shell has several states in r²SCAN, and a calculation can end in one that is up to 0.1 eV per atom above the lowest, with another gap and another ranking of the magnetic orders.", "r²SCAN puts the filled 5f levels of plutonium too high and the empty ones too low, so the real gap may be much wider than r²SCAN's, as it was by 1.5 to 2 eV in our tests of three dioxides.", "r²SCAN can choose the wrong magnetic order, or give one to a crystal that really has none."], "caution": "Some of these results are doubtful; see the notes after them.", "structure": {"cell": {"a": 5.931, "c": 7.846}, "sites": [["Rb", "1a", 0, 0, 0], ["Rb", "2d", "1/3", "2/3", 0.2759], ["Li", "2d", "1/3", "2/3", 0.8914], ["Pu", "1b", 0, 0, 0.5], ["F", "3e", 0.5, 0, 0], ["F", "6i", 0.1654, 0.8346, 0.6682]], "relaxed_in": "r²SCAN", "starting_structure": "a calculated one from the Alexandria database"}, "values": {"electron_mass_mₑ": "over 50", "electron_masses_by_direction_mₑ": {"in the ab plane": "over 50", "along c": "over 50"}, "electron_density_of_states_mass_mₑ": 18, "effective_density_of_conduction_states_at_300_K_per_cm3": 1.9e+21, "conduction_bottom_at": "A", "distance_to_the_next_conduction_band_of_its_spin_eV": 0.58, "distance_to_the_conduction_bottom_of_the_other_spin_eV": 0.97, "hole_mass_mₑ": "over 50", "hole_masses_by_direction_mₑ": {"in the ab plane": "over 50", "along c": "over 50"}, "hole_density_of_states_mass_mₑ": 24, "effective_density_of_valence_states_at_300_K_per_cm3": 3e+21, "valence_top_at": "H", "distance_to_the_next_valence_band_of_its_spin_eV": 0.21, "distance_to_the_valence_top_of_the_other_spin_eV": 1.12}, "ground_state": {"method": "r²SCAN", "program": "dft", "energy_above_hull_meV_per_atom": 69, "magnetic_order": "ferromagnetic", "kind_of_order_is_decided_in_this_method": false}, "notes_on_the_results": {"notes": ["Electrons, whose edge lies at A: 280 mₑ in the ab plane and 410 along c, with a harmonic mean of 310. Their density-of-states mass, that of one band with both spins which would hold as many carriers as all their valleys do, is 18.1 mₑ. At the edge's own wavevector, the next band of its spin lies 0.72 eV higher. Among the states within 0.1 eV of the edge, that vertical distance falls to about 0.58 eV. The other spin's edge lies about 0.97 eV higher.", "Holes, whose edge lies at H: 190 mₑ in the ab plane and 340 along c, with a harmonic mean of 220. Their density-of-states mass, that of one band with both spins which would hold as many carriers as all their valleys do, is 24.0 mₑ. At the edge's own wavevector, the next band of its spin lies 0.24 eV lower. Among the states within 0.1 eV of the edge, that vertical distance falls to about 0.21 eV. The other spin's edge lies about 1.12 eV lower.", "HSE06 puts the valence top at A, so the holes' masses may differ from these.", "The gap of these bands, 1.43 eV, is well under HSE06's, 3.99, so their edges may be other states than the real ones, or have other shapes.", "The remaining notes are on the crystal's structure and ground state.", "The ground state's moments on plutonium are the spins alone, without the orbital moments that spin–orbit coupling brings. The real moments on plutonium, and their order, may be quite different, or they may vanish.", "The magnetic order is undecided, since the lowest states are too close to rank with confidence."], "on_the_method": {"known_error": "We have no test on magnets or on bands as narrow as its electrons' and holes', whose masses depend strongly on the functional, and whose real carriers often hop as small polarons."}}, "run_times": {"this_property": ["r²SCAN single point with band energies, 4 runs (15 atoms, 288 k-points, spin-polarised): from 36 s (bands at 40 k-points) to 83 s (bands at 320 k-points) on 16 vCPUs (Intel Xeon), summing to 3.8 min.", "BoltzTraP2, band interpolation and Boltzmann transport (15 atoms, 4 bands, 38 irreducible k-points): 5 s on 4 vCPUs (AMD EPYC).", "Together these used 61 vCPU-minutes."]}}